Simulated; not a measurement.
{"formula": "MgV2O6", "space_group": "C2/m", "property": "a calculation that gave no result", "of": {"calculation": "a search for hops in a learned potential", "settings": {"ion": "O", "by": "interstitial"}}, "method": {"name": "a search for hops in a learned potential, for the crystal as relaxed in r²SCAN", "program": "UPET 0.3.1, and the DFT code"}, "notes": ["The remaining notes are on the crystal's structure and ground state.", "A real form can lie above another if it is made at high pressure or temperature. DFT can also misrank two forms, as r²SCAN puts rutile above anatase, and hcp Co above bcc.", "In our tests on thirteen oxides of pentavalent V, the gap in r²SCAN was from 13% narrower than the measured one to 30% wider, and more often wider."], "caution": "The crystal's structure or ground state is in some doubt; see the notes after the results.", "structure": {"cell": {"a": 9.326, "b": 3.44, "c": 6.784, "beta": 111.57}, "sites": [["Mg", "2a", 0, 0, 0], ["V", "4i", 0.1952, 0, 0.6596], ["O", "4i", 0.0417, 0, 0.7267], ["O", "4i", 0.3085, 0, 0.4364], ["O", "4i", 0.3489, 0, 0.8854]], "relaxed_in": "r²SCAN", "starting_structure": "a measured one from the Crystallography Open Database"}, "ground_state": {"method": "r²SCAN", "program": "dft", "energy_above_hull_meV_per_atom": 13, "magnetic_order": "none"}, "notes_on_the_results": {"notes": ["No barrier is given for interstitial O, since the search in the learned potential failed to reach the saddle of a hop that may decide the barrier, and a second search, in PET-OMat, gave no sound path either. So DFT had no sound path to calculate. The search ran in the learned potential PET-MAD, in a supercell of 72 atoms that repeats every 9.3 Å, with the crystal's lattice held. The interstitial and its saddles were then relaxed again in a cell of 288 atoms (13.8 Å), whose energies are given. The potential has no notion of charge. The interstitial can rest in several forms. Form A is a pair of O atoms 1.42 Å apart that share one O3 site. Form B, which is 0.35 eV higher, is at (0.07, 0.20, 0.79), with 1 V at 1.91 Å, 1 Mg at 2.02 Å and 1 O at 1.44 Å. Form C, which is 0.46 eV higher, is at (0.25, 0.50, 0.08), with 1 V at 1.78 Å and 1 O at 1.43 Å. Energies are counted from the interstitial's lowest form. The interstitial's lowest hops are one from form B to form B, in which 2 atoms move together, by 0.82 and 0.82 Å, with its saddle at 0.37 eV; one from form A to form C, in which the interstitial only turns in place, 2 atoms moving by 1.05 and 0.76 Å, at 0.49 eV; one from form A to form B, in which 2 atoms move together, by 3.66 and 0.82 Å, at 1.93 eV. Of 40 candidate hops, 4 were followed to a saddle, and 1 of those proved to be several hops in a row. As the potential relaxes them, without DFT, the hops that it followed to a saddle cross the crystal along b at 1.93 eV, which is at best an upper limit. That figure doesn't count as a value. Halfway along, and roughly relaxed by the potential in the smaller cell, one hop whose saddle wasn't reached lies at 1.08 eV. The search broke down there, so that is no result. Its band had its highest image at 1.43 eV when given up, which is no result either. The search was then repeated with PET-OMat as the potential. As the potential relaxes them, without DFT, the hops that it followed to a saddle cross the crystal along b at 0.39 eV. That figure doesn't count as a value. Every barrier, place, length and energy here, but the perfect crystal's, comes from structures that the learned potential relaxed and DFT didn't. Fixed settings of the search for hops, unless a run says otherwise: BFGS relaxes the defect's forms to 0.015 eV/Å or for 150 steps, whichever comes first. A band starts with 5 to 9 images between its ends, and has springs of 1 eV/Å² and the improved tangent. FIRE moves it to 0.3 eV/Å or for 25 steps, and then, with its top image climbing and looser limits for the others, to 0.04 eV/Å or for 80 steps. A band that passes a resting place is split there. A top image that hasn't settled is then moved on its own, by BFGS. A hop is given up if its ends relax to other places, if over 0.12 eV/Å is left on its top image, or if an atom jumps over 2.2 Å between images. In a larger cell BFGS relaxes each form and saddle to 0.01 eV/Å or for 110 steps, with a saddle kept from moving along its band. Any band still running 120 minutes into the search is stopped, and so is any relaxation at 180 minutes. Within one search, any second potential only recalculates the energies, with no atom moved, and its figures aren't given here.", "The remaining notes are on the crystal's structure and ground state.", "The crystal lies 13 meV per atom above another structure of this formula, one built by analogy with a form of NiV₂O₆, in space group C2/c."]}, "run_times": {"this_calculation": ["The learned potential PET-MAD, relaxations and nudged elastic bands for an interstitial's hops (73 atoms, at least 4 paths, minima and saddles relaxed again with 289 atoms): 2.1 h on 16 vCPUs (AMD EPYC).", "The learned potential PET-OMat, relaxations and nudged elastic bands for an interstitial's hops (73 atoms, at least 9 paths, minima and saddles relaxed again with 289 atoms): 2.0 h on 16 vCPUs (AMD EPYC).", "Together these used 66 vCPU-hours."]}}